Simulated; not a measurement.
{"formula": "HfNiSn", "space_group": "F-43m", "property": "point defect", "of": {"defect": "B on Sn's site"}, "method": {"name": "r²SCAN supercell at one k-point, searched from several starting structures in PBEsol, corrected for its size, and set against HSE06's band edges", "program": "VASP 6.6.1, with our DFT code for the band edges and the permittivity, and pydefect 0.10.1 for the correction", "known_error": "Twenty-four acceptors' levels were 0.26 eV from measured ones on average, and mostly too deep; formation energies were 0.5 eV off for Schottky and Frenkel pairs, nearly all in halides, and a like calculation of neutral oxygen vacancies was 0.8 eV off."}, "notes": ["Charges from +1 to −1 were calculated, in a supercell of 48 atoms whose images lie 10.5 Å apart. There, at one mean-value k-point, away from Γ, VASP relaxed nine defect structures with PBEsol, and then, with r²SCAN, the best at each charge that the defect held. A relaxation stops, often at its first step in the second functional, once it is predicted to gain under 4 meV more in the first or 8 meV in the second, and that gain is counted. One that runs out of steps may have up to 50 meV left. The size correction (after Kumagai and Oba) uses a static permittivity of 23.", "This method can miss carriers that trap themselves on low-spin Co in its oxides, so it may miss one on Ni here, and a shallow level may in truth be deep.", "Only the nearest neighbours are listed, so longer bonds may be left out.", "The remaining notes are on the crystal's structure and ground state.", "In an intermetallic compound, boride, carbide or silicide of a transition metal, the gap in r²SCAN can be too wide as well as too narrow."], "caution": "The crystal's structure or ground state is in some doubt; see the notes after the results.", "values": {"host_band_gap_eV": 0.46, "stable_charges": [0, -1], "transition_levels": [{"charges": "0/-1", "above_valence_band_eV": 0.03, "below_conduction_band_eV": 0.43, "kind": "shallow acceptor"}], "formation_energy_with_fermi_level_at_valence_band_top_eV": {"+1": 3.88, "0": 3.41, "-1": 3.44}, "formation_energy_with_fermi_level_in_mid_gap_eV": 3.21, "growth_for_these_energies": {"favours_the_defect": "most", "chemical_potentials_from_elements_at_0_K_eV": {"B": -1.35, "Sn": -1.04}, "in_equilibrium_with": ["solid HfB₂ from the Materials Project", "solid HfNi from the Materials Project", "solid HfNi₃ from the Materials Project"]}}, "structure": {"cell": {"a": 6.077}, "sites": [["Hf", "4a", 0, 0, 0], ["Ni", "4c", 0.25, 0.25, 0.25], ["Sn", "4b", 0.5, 0.5, 0.5]], "relaxed_in": "r²SCAN", "starting_structure": "a calculated one from the Materials Project"}, "ground_state": {"method": "r²SCAN", "program": "our DFT code", "energy_above_hull_meV_per_atom": 0, "magnetic_order": "none"}, "notes_on_the_results": {"notes": ["Aligned by the mean electrostatic potential, HSE06's valence-band top lies 0.07 eV below r²SCAN's, and its conduction-band bottom 0.08 eV below r²SCAN's, whose gap is 0.47 eV with the supercell's settings. These values leave out spin–orbit coupling, which narrows the ground state's gap by 0.07 eV. Unless it is said below, a deep level stays put while those edges move, so its depth changes by that edge's shift.", "The level (0/−1) is shallow: no deeper state of its hole was found by a search that began in PBEsol, and a hydrogen-like model with a calculated band mass of 1.4 free-electron masses binds it by roughly 0.034 eV. No positive state was found to be stable in the gap (though the crossing (+1/−1) lies only 0.22 eV inside the valence band).", "At a charge of −1, it has 4 Ni at 2.51 to 2.55 Å and 6 Hf at 2.89 Å, where Sn had 4 Ni at 2.63 Å and 6 Hf at 3.04 Å.", "At a charge of +1 it or the atoms near it can rearrange, but the best such structure that was found misses being stable by 0.47 eV where it comes nearest: it has 3 Ni at 2.24 to 2.33 Å and 3 Hf at 2.62 to 2.66 Å, where Sn had 4 Ni at 2.63 Å and 6 Hf at 3.04 Å (of which 3 Hf are now 3.38 to 3.42 Å away and 1 Ni is now 3.28 Å away), and lies 0.6 Å off the site.", "The remaining notes are on the crystal's structure and ground state.", "Learned potentials relaxed some other structures of this formula and put them higher, and DFT didn't calculate them, so one may still be lower."]}, "run_times": {"this_property": ["Our DFT code, r²SCAN single point (3 atoms, 6×6×6 k-mesh): 5 s on 4 vCPUs (AMD EPYC).", "Our DFT code, HSE06 single point with band energies (3 atoms, 7×7×7 k-mesh, bands at 2 k-points): 20 s on 16 vCPUs (AMD EPYC).", "Our DFT code, r²SCAN single point with band energies (3 atoms, 7×7×7 k-mesh, bands at 4 k-points): 5 s on 4 vCPUs (AMD EPYC).", "Our DFT code, r²SCAN DFPT Γ-point phonons, permittivity and Born charges with their ground state (3 atoms, 7×7×7 k-mesh, further k-points of its own for the field's response): 38 s on 4 vCPUs (Intel Xeon Platinum 8259CL).", "pydefect, finite-size charge corrections, 8 runs: 2 to 3 s each on 4 vCPUs (AMD EPYC), summing to 17 s.", "Its runs, timed or not, include those on the perfect crystal, and any on an element, but not those behind its hull of competing phases."]}}